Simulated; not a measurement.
{"step": "MoOBr3* → MoOBr2* + Br*", "face": "Mo(111)", "about": "Part of a network of reactions for the thermal atomic layer deposition of Mo on itself. The slab was cut from the crystal at rev-vdW-DF2's lattice (a = 3.149 Å), and is 9.7 Å thick, with its lowest 50% of atoms held. In rev-vdW-DF2 its surface energy is 8% above that of the lowest face that was tried, (110). In rev-vdW-DF2's tests of this slab with Cl, CO and an adatom, a finer k-mesh than the energies' moved an energy of adsorption by up to 0.03 eV (1.5%), a wider cell (where the site was the same) by 0.010 eV (0.6%), and more held layers by 0.06 eV (3.7%), where the percentages are of those energies' mean size.", "method": "Plane-wave PAW DFT in our DFT code. rev-vdW-DF2 made the structures and vibrations, from starts that learned potentials proposed, and r²SCAN+rVV10, optB88-vdW and RPBE are single points on those structures. optB88-vdW is close kin to rev-vdW-DF2, so their agreement shows little, and RPBE has no dispersion, so it binds large fragments too weakly. A star marks what is adsorbed. Each fragment is alone in its cell on a clean face, where a film that grows is crowded and rough. Energies are electronic, with no zero-point energy unless they say so. The slab is Mo84, with its lowest 42 atoms held, in a cell of 1.20 nm² by 25 Å, with a dipole correction. Its k-mesh is 2×2 shifted for structures and 3×3 shifted for energies, which are extrapolated from a Gaussian smearing of 0.2 eV. Each energy had a search for lower electronic states. rev-vdW-DF2's also tested for a magnet, and the other methods have spin only where it found one. Wavenumbers are with the slab held still, so by the reduced mass the stretch of a bond to one of its atoms is too low, by up to about half where that atom is much the lighter. Reactants and products are each at their lowest found, and apart, from runs that aren't among those timed here. Atoms count as bonded within 1.22 times the sum of their covalent radii plus 0.1 Å, and hollows of different stacking aren't told apart.", "search": "The learned potential PET-MAD began 18 scans and 40 guesses with the bonds half made, and refined the lowest, which it also tried at 24 other places. Another learned potential climbed from 32 copies of the lowest tops. DFT tried 4 of the lowest paths, and a lower one may exist. Moves between sites and conformers are taken to be faster than the step. One calculator jumped between all these structures, which is the likely cause of any warning on its trajectory's energy.", "known_errors": ["Against 15 barriers of small molecules on Ru, Rh, Ir and NiAl, derived from measurements (three are those of functionals that match molecular beams, one of them RPBE), the mean absolute error was 0.41 eV (46% of the mean size) in rev-vdW-DF2, 0.50 (55%) in r²SCAN+rVV10, 0.35 (39%) in optB88-vdW and 0.16 (18%) in RPBE. On average rev-vdW-DF2 put the 7 from the gas 0.56 eV (77%) too low, the 5 splittings on the surface 0.29 eV (31%) too low and the 3 recombinations 0.28 eV (22%) too high. In rev-vdW-DF2, 29 differences between them of over 0.2 eV (0.87 on average) were 58% off, and 86% had the right sign. So rev-vdW-DF2 missed our pass mark (0.2 eV and 25%, with differences under 50% off and 85% right in sign). RPBE met it. Trends between faces are barely tested. No measured case had a halogen, a precursor or a large ligand, or was on Mo or a silicide.", "In all 26 whole reactions that were checked against tabulated enthalpies (of metal halides, carbonyls and RuO₄), all four methods put the way from the gaseous precursor to the film too far uphill, by a mean 1.6 to 1.9 eV a molecule (47% to 57% of the mean size). Their spread doesn't show this error, and how it's shared among the steps is unknown.", "A random 162 steps were searched again on PET-MAD alone, about three times as hard and from another seed. In rev-vdW-DF2 its top was over 0.1 eV lower (about 14% of a typical barrier) in 24, and that much higher in 11. Only 10 of the lower ones were converged saddles that lead to the products, and those were at most 0.5 eV lower.", "As a test of the program alone, VASP made r²SCAN+rVV10 single points on the same structures for 1099 steps of smaller fragments without spin. Its barriers differed from our DFT code's by a mean 0.004 eV (0.6% of their mean size), and by at most 0.03."], "outcome": "The top is a saddle that was converged on DFT's forces, with a negative curvature along its mode. DFT relaxations from its two sides gave the structures before and after it. Those could stop at 0.05 eV/Å, so either may be a shelf and no true minimum.", "top_above_the_reactants_eV": {"rev-vdW-DF2": 0.03, "r²SCAN+rVV10": 0.02, "optB88-vdW": 0.02, "RPBE": 0.01, "range": "0.02 eV, of values near zero (0.01 eV without RPBE)"}, "reaction_energy_eV": {"rev-vdW-DF2": -1.8, "r²SCAN+rVV10": -1.94, "optB88-vdW": -1.73, "RPBE": -1.86, "range": "0.21 eV, 11% of their mean size (0.21 eV without RPBE)", "signs": "agree"}, "rates": {"about": "By transition-state theory, at kT/h over the highest in free energy of the top and the two sides, with no tunnelling, diffusion or count of equivalent paths. Where two fragments meet, a constant is per site, and is to be multiplied by both coverages. The adsorbate's atoms vibrate harmonically on a rigid slab, with imaginary modes and those under 50 cm⁻¹ raised to that, which understates the entropy of what is loosely bound.", "°C": [200, 300, 400], "forward": {"rev-vdW-DF2_zero_point_change_to_the_top_eV": 0.0, "rev-vdW-DF2_prefactor_over_the_top_at_300_°C_per_s": "1.9e+12", "log10_rate_constant_per_s": {"rev-vdW-DF2": [12.1, 12.1, 12.1], "r²SCAN+rVV10": [12.2, 12.2, 12.2], "optB88-vdW": [12.1, 12.2, 12.2], "RPBE": [12.2, 12.2, 12.2], "range": [0.1, 0.1, 0.1], "range_without_RPBE": [0.1, 0.1, 0.1]}}, "backward": {"rev-vdW-DF2_zero_point_change_to_the_top_eV": -0.02, "rev-vdW-DF2_prefactor_over_the_top_at_300_°C_per_s": "2.4e+12", "log10_rate_constant_per_s": {"rev-vdW-DF2": [-6.9, -3.5, -1.1], "r²SCAN+rVV10": [-8.3, -4.6, -2.1], "optB88-vdW": [-6.1, -2.8, -0.6], "RPBE": [-7.4, -3.9, -1.5], "range": [2.2, 1.8, 1.5], "range_without_RPBE": [2.2, 1.8, 1.5]}}}, "in_rev-vdW-DF2": {"apart": {"MoOBr3*": "Mo to 4 Mo; Br to 2 Mo; Br to 1 Mo (×2); O to 2 Mo", "MoOBr2*": "Mo to 7 Mo; Br to 1 Mo (×2); O to 2 Mo", "Br*": "Br to 3 Mo"}, "along_the_path": {"before": {"eV_against_the_top_on_the_structures_mesh": -0.03, "parting_Mo1–Br3_Å": 2.77, "bonded": "Mo to 4 Mo; Br to 2 Mo; Br to 1 Mo (×2); O to 2 Mo"}, "top": {"eV_against_the_top_on_the_structures_mesh": 0.0, "parting_Mo1–Br3_Å": 3.11, "bonded": "Mo to 4 Mo; Br to 3 Mo; Br to 1 Mo (×2); O to 2 Mo"}, "after": {"eV_against_the_top_on_the_structures_mesh": -0.63, "parting_Mo1–Br3_Å": 4.55, "bonded": "Mo to 4 Mo; Br to 3 Mo (×2); Br to 1 Mo; O to 2 Mo"}}, "at_the_top": {"bonds_to_the_slab_Å": {"Mo1–Mo(s)": [2.42, 2.59, 2.65, 3.08], "Br2–Mo(s)": [2.69, 2.79, 3.17], "Br3–Mo(s)": [2.54], "Br4–Mo(s)": [2.58], "O5–Mo(s)": [2.05, 2.11]}, "own_bonds_Å": {"Mo1–Br2": 2.81, "Mo1–Br3": 3.11, "Mo1–Br4": 2.68, "Mo1–O5": 1.99}, "bader_charge_e": -1.84, "bader_charges_e": {"Mo1": 0.78, "Br2": -0.53, "Br3": -0.52, "Br4": -0.51, "O5": -1.05}, "work_function_eV": {"clean": 4.27, "with_it": 4.7}, "d_band_centre_of_the_bonded_atoms_when_clean_eV": -0.15, "largest_move_of_a_slab_atom_Å": 0.28, "wavenumbers_cm-1": "47i 31 42 64 77 81 103 128 136 165 178 220 243 414 474", "structure_Å": "Mo1 0.00 0.00 1.30; Br2 -1.89 1.98 1.94; Br3 -2.33 -1.70 2.46; Br4 1.91 1.19 2.76; O5 0.75 -1.84 1.21; Mo(s) -0.39 1.28 -1.47; Mo(s) 0.47 -1.16 -0.76; Mo(s) 2.20 1.00 0.20; Mo(s) -2.25 -0.62 0.16; Mo(s) -2.95 1.83 -0.64; Mo(s) -1.20 3.77 0.06; Mo(s) 1.28 -3.49 0.10"}}, "run_times": ["a search for a fragment's poses with the learned potential PET-MAD (89 atoms): 869 s on 16 vCPUs (Intel Xeon).", "a search for a step's saddles with the learned potential PET-MAD (89 atoms): 1,061 s on 16 vCPUs (Intel Xeon).", "rev-vdW-DF2 search for a saddle and its ends in our DFT code, with the learned potential PET-MAD choosing the steps, 2 runs (89 atoms): 1,361 to 1,779 s each on 16 vCPUs (AMD EPYC, Intel Xeon).", "rev-vdW-DF2 relaxation of a slab in our DFT code (84 atoms): 71 s on 16 vCPUs (Intel Xeon).", "rev-vdW-DF2 single point on a slab in our DFT code, with a search for lower electronic states, 3 runs (84 to 89 atoms): 55 to 929 s each on 16 vCPUs (AMD EPYC, Intel Xeon).", "r²SCAN+rVV10 single point on a slab in our DFT code, with a search for lower electronic states, 2 runs (84 to 89 atoms): 183 to 211 s each on 16 vCPUs (AMD EPYC).", "optB88-vdW single point on a slab in our DFT code, with a search for lower electronic states, 2 runs (84 to 89 atoms): 81 to 159 s each on 16 vCPUs (Intel Xeon).", "RPBE single point on a slab in our DFT code, with a search for lower electronic states, 2 runs (84 to 89 atoms): 154 to 168 s each on 16 vCPUs (AMD EPYC, Intel Xeon).", "searches for saddles and their ends with a learned potential, and not DFT (89 atoms): 41 s on one shared H100.", "rev-vdW-DF2 force constants of an adsorbate by finite differences in our DFT code (89 atoms): 545 s on 16 vCPUs (AMD EPYC)."]}